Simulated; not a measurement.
{"formula": "SmCo2In", "space_group": "Pmma", "property": "orbital make-up of the electronic states", "method": {"name": "r²SCAN, with Löwdin's projections of the states", "program": "our DFT code", "known_error": "In our tests on 61 crystals, our DFT code and VASP agreed within 0.05 eV on a centre and 1 point on a share nine times in ten, but another choice of orbitals often changes a share by 10 to 60% of itself, and typically moves a centre by 0.1 eV, or by 0.3 for an early metal's d and 0.7 for a metal's p."}, "notes": ["Our DFT code projects the states on free atoms' orbitals, made orthogonal by Löwdin's method, and our own script averages over energy, so counts and shares are approximate.", "A shell's centre is the mean energy of the middle 80% of its filled states, over all its element's atoms, and its marks are the means around their 10% and 90% points. Its count includes its share of the bonds, so a formally empty shell has one too.", "Energies are from the Fermi level, and states are counted down to −12 eV, or −17 for Sm 5d, In 5s and In 5p. A shell may have gaps between its marks, so its centre is a mean and needn't be a level. Weight in a distant band can pull a mark far out, and the centre too.", "Densities of states are of both spins, and are converged to about 5%, except beside narrow peaks and in dips. Those at the Fermi level are averaged over about 0.1 eV, so beside a steep edge they take in its tail.", "The rest of the states lies in shells that aren't named, such as most elements' outer s, or in no orbital, as between the atoms. Most metals' empty p shells aren't projected on, so their neighbours' counts and shares take in part of that weight.", "The d shell of Sm is wide enough to take in part of the neighbours' states, so its weight in the filled states and at the Fermi level can be too high.", "These states are calculated without spin–orbit coupling, which would split In 5p.", "The remaining notes are on the crystal's structure and ground state.", "Sm is calculated as trivalent, with its 4f electrons held in the core, so their moment and levels are left out. Its PAW file is pslibrary's, regenerated with an added f projector that was set by agreement with VASP.", "r²SCAN puts the magnetic metals Cr, Fe and Co too low in energy beside many of their compounds, so one that has been made can seem unstable, most of all where that element is among its competing phases.", "r²SCAN can give a metal moments that are too large, or that the real one lacks, and can choose the wrong order."], "caution": "The crystal's structure or ground state is in some doubt; see the notes after the results.", "structure": {"cell": {"a": 5.05, "b": 4.01, "c": 7.398}, "sites": [["Sm", "2e", 0.25, 0, 0.2942], ["Co", "2b", 0, 0.5, 0], ["Co", "2e", 0.25, 0, 0.9221], ["In", "2f", 0.25, 0.5, 0.656]], "relaxed_in": "r²SCAN", "starting_structure": "a calculated one from the Materials Project"}, "values": {"filled_shells": {"Sm 5d": {"electrons_per_atom": 2.4, "centre_eV": -2.36, "lower_mark_eV": -5.6, "upper_mark_eV": -0.4}, "Co 3d": {"electrons_per_atom": 7.7, "centre_eV": -2.74, "lower_mark_eV": -4.4, "upper_mark_eV": -1.1}, "In 5s": {"electrons_per_atom": 1.2, "centre_eV": -6.05, "lower_mark_eV": -7.7, "upper_mark_eV": -2.7}, "In 5p": {"electrons_per_atom": 2.3, "centre_eV": -2.53, "lower_mark_eV": -5.7, "upper_mark_eV": -0.6}}, "states_at_the_fermi_level_per_eV_per_atom": 0.63, "mean_states_per_eV_per_atom_in_ranges_from_the_fermi_level": {"−1.5 to 0 eV": 0.71, "−0.3 to 0 eV": 0.57, "0 to 0.3 eV": 0.74, "0 to 1.5 eV": 0.92}, "shares_at_the_fermi_level_percent": {"Co 3d": 52, "Sm 5d": 28, "In 5p": 12, "In 5s": 1, "the rest": 7}, "states_at_the_fermi_level_per_eV_per_atom_of_its_element": {"Sm 5d": 0.69, "Co 3d": 0.66, "In 5s": 0.023, "In 5p": 0.3}}, "ground_state": {"method": "r²SCAN", "program": "our DFT code", "energy_above_hull_meV_per_atom": 43, "magnetic_order_without_4f_moments": "antiferromagnetic", "kind_of_order_is_decided_in_this_method": false}, "notes_on_the_results": {"notes": ["Within 1.5 eV of the Fermi level the density of states, per eV and atom and averaged over about 0.1 eV, is highest (1.18) at +0.70 eV. Within 1.5 eV of the Fermi level it is lowest (0.55) at −0.20 eV.", "The remaining notes are on the crystal's structure and ground state.", "The magnetic order is undecided, since the lowest states are too close to rank with confidence."]}, "run_times": {"this_property": ["Our DFT code, r²SCAN single point with density of states (16 atoms, 189 k-points, 1,040-point k-mesh for the density of states, spin-polarised): 87 s on 16 vCPUs (AMD EPYC)."]}}